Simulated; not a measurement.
{"formula": "Tl3BiS3", "space_group": "P2_1/m", "property": "refractive index and optical absorption", "method": {"name": "r²SCAN with spin–orbit coupling, by independent particles, with the shift that would give HSE06's gap without the coupling, and without excitons, local fields or phonons", "program": "dft", "known_error": "In our tests it missed 15 measured gaps of compounds of Tl, Pb or Bi by 0.4 eV on average, mostly too low, and eight refractive indices were 4% too high."}, "notes": ["Each transition is smeared by 0.1 eV, which limits how well an onset is placed.", "The remaining notes are on the crystal's structure and ground state.", "The ground state's two gaps alone don't show whether spin–orbit coupling has inverted the bands.", "Without spin–orbit coupling, the gap in r²SCAN+rVV10 of a compound of Pb, Bi or Po can be far wider than the real one, as it is in PbTe and Bi₂Te₃.", "With spin–orbit coupling a gap in r²SCAN+rVV10 is usually too narrow, unless the bands are inverted, so it needn't be nearer the real one than the gap without."], "caution": "The crystal's structure or ground state is in some doubt; see the notes after the results.", "values": {"refractive_index_at_long_wavelengths": 3.6, "electronic_permittivity": 12.9, "refractive_index_at_589_nm": 4.33, "refractive_index_at_589_nm_by_polarisation": {"at 10° from c": 4.3, "nearly perpendicular to the bc plane": 4.34, "along b": 4.37}, "birefringence_at_long_wavelengths": 0.033, "birefringence_at_589_nm": 0.076, "abbe_number": null, "onset_of_direct_absorption_at_1_per_μm_eV": 0.97, "onset_above_band_gap_eV": 0.08, "onset_of_direct_absorption_at_10_per_μm_eV": 1.76, "direct_absorption_at_589_nm_per_μm": 27, "efficiency_of_an_ideal_solar_cell_0.5_μm_thick_by_direct_absorption_percent": 27.1}, "structure": {"cell": {"a": 8.456, "b": 4.102, "c": 11.733, "beta": 98.6}, "sites": [["Tl", "2e", 0.0997, 0.25, 0.3475], ["Tl", "2e", 0.1763, 0.25, 0.8557], ["Tl", "2e", 0.6724, 0.25, 0.8878], ["Bi", "2e", 0.6092, 0.25, 0.3824], ["S", "2e", 0.1634, 0.25, 0.6009], ["S", "2e", 0.5774, 0.25, 0.1442], ["S", "2e", 0.6265, 0.25, 0.6263]], "relaxed_in": "r²SCAN+rVV10", "starting_structure": "a calculated one from the Alexandria database"}, "ground_state": {"method": "r²SCAN+rVV10", "program": "dft", "energy_above_hull_meV_per_atom": 7, "magnetic_order": "none"}, "notes_on_the_results": {"notes": ["Every transition is moved up by 0.19 eV, which without the coupling would make the least direct gap 1.23 eV, as in HSE06. The coupling narrows r²SCAN's least direct gap by 0.28 eV, to 0.75 eV, which the shift makes 0.94 eV. It narrows r²SCAN's band gap by 0.26 eV, and the same change turns the 1.15 eV in HSE06 into 0.89 eV.", "The polarisations' onsets lie close together: their spread, from where one reaches 1 per μm to where all do, is 0.04 eV.", "Up to 8 eV, the mean ε₂, smoothed by 0.1 eV, has a peak of 18 at 3.3 eV.", "Light of 589 nm lies above the direct gap, so the index there is the real part of a complex one, which we haven't tested and which can change fast with the wavelength. The mean index doesn't rise from 656 nm to 486, where it is 4.39 and 4.15, so it has no Abbe number.", "Sunlight (AM1.5G) offers 52.1 mA/cm² above the band gap of 0.89 eV, of which a film 500 nm thick on a mirror, with no reflection at its front, absorbs 49.0 by direct transitions. With only the radiative loss of a perfect absorber with that gap, a film's efficiency would be 27.1%.", "Without the coupling, by the same functional and shift, absorption would reach 1 per μm at 1.37 eV, which is 0.22 eV above its band gap of 1.15 eV; the spread between polarisations would be 0.28 eV; at 589 nm the absorption would be 6.4 per μm and the index 4.14; a film's efficiency would be 26.1%.", "The remaining notes are on the crystal's structure and ground state.", "Learned potentials relaxed some other structures of this formula and put them higher, and DFT didn't calculate them, so one may still be lower."]}, "run_times": {"this_property": ["r²SCAN single point (14 atoms, 24 k-points): 16 s on 4 vCPUs (Intel Xeon).", "r²SCAN single point (14 atoms, 100 k-points): 8 s on 16 vCPUs (Intel Xeon).", "r²SCAN single point with band energies, 3 runs (14 atoms, 24 k-points): from 10 s (bands at 37 k-points) to 12 s (bands at 72 k-points) on 16 vCPUs (Intel Xeon), summing to 33 s.", "r²SCAN single point with band energies (14 atoms, 24 k-points, bands at 31 k-points): 32 s on 4 vCPUs (Intel Xeon).", "HSE06 single point with band energies (14 atoms, 48 k-points, bands at 9 k-points): 31 s on 32 vCPUs (AMD EPYC).", "r²SCAN+SOC single point with band energies (14 atoms, 24 k-points, with a search for the band edges over many further k-points): 29 s on 16 vCPUs (Intel Xeon).", "r²SCAN+SOC single point with independent-particle optics (14 atoms, 72 k-points, 576-point k-mesh for the optics, 288 bands): 11 min on 16 vCPUs (Intel Xeon).", "r²SCAN single point with independent-particle optics (14 atoms, 72 k-points, 576-point k-mesh for the optics, 144 bands): 80 s on 16 vCPUs (Intel Xeon).", "r²SCAN single point with independent-particle optics (14 atoms, 48 k-points, 24-point k-mesh for the optics, 144 bands, k·p interpolation between the k-points): 1.9 min on 4 vCPUs (Intel Xeon).", "Together these used 4.1 vCPU-hours."]}}